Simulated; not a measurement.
{"formula": "Ra2LaAmO6", "space_group": "I4/m", "property": "refractive index and optical absorption", "method": {"name": "r²SCAN by independent particles, moved to HSE06's gap, without excitons, local fields, phonons or spin–orbit coupling", "program": "dft", "known_error": "We have no test on magnets, and in our tests on 54 other crystals with direct gaps over 1.2 eV, it missed the refractive index measured below the gap by 3% on average."}, "notes": ["In a magnet one shift for all transitions is crude, and those within an ion's own shell, which colour many such crystals, are missing. With Am, spin–orbit coupling could lower the edge by anything from almost nothing to about 1.2 eV, and no value from this spectrum is corrected for that. If p, d or f levels of Am form a band edge, spin–orbit coupling mixes them, which can brighten a weak or forbidden transition, though not one that parity forbids, and can shrink the spread between polarisations. r²SCAN misplaces the f levels of La and Am, so the transitions from or to them are unreliable.", "Spin–orbit coupling, which is left out, splits a partly filled f shell, and may change the gap and this spectrum markedly.", "The onsets share the error of HSE06's gap. We have no test on such magnets, and in our tests on four magnetic dioxides of actinides HSE06 missed the measured gap by 0.3 eV on average.", "The remaining notes are on the crystal's structure and ground state.", "Nearly all the compounds of Am and Ra from which the hull is built are copies of like elements' compounds, so a missing competing phase is likelier than usual.", "A partly filled 5f shell has several states in r²SCAN, and a calculation can end in one that is up to 0.1 eV per atom above the lowest, with another gap and another ranking of the magnetic orders. In our tests against measurement, r²SCAN bound trivalent americium too weakly, by about 0.8 eV for each Am atom, and tetravalent by 0.4. So it can make americium divalent where it really isn't.", "r²SCAN puts the filled 5f levels of americium too high and the empty ones too low, so the real gap may be much wider than r²SCAN's, as it was by 1.5 to 2 eV in our tests of three dioxides.", "With spin–orbit coupling a gap in r²SCAN is usually too narrow, so it needn't be nearer the real one than the gap without.", "r²SCAN can choose the wrong magnetic order, or give one to a crystal that really has none."], "caution": "Some of these results are doubtful; see the notes after them.", "structure": {"cell": {"a": 6.293, "c": 9.035}, "sites": [["Ra", "4d", 0, 0.5, 0.25], ["La", "2a", 0, 0, 0], ["Am", "2b", 0, 0, 0.5], ["O", "4e", 0, 0, 0.2631], ["O", "8h", 0.2176, 0.3108, 0]], "relaxed_in": "r²SCAN", "starting_structure": "a guess, made by putting other elements into another crystal's structure, with its cell estimated from like compounds, by learned potentials and a fit to DFT's volumes"}, "values": {"refractive_index_at_long_wavelengths": 2.09, "electronic_permittivity": 4.35, "refractive_index_at_589_nm": 2.15, "refractive_index_at_589_nm_by_polarisation": {"across c": 2.14, "along c": 2.17}, "birefringence_at_long_wavelengths": 0.023, "birefringence_at_589_nm": 0.027, "abbe_number": 23, "onset_of_direct_absorption_at_1_per_μm_eV": 3.4, "onset_above_band_gap_eV": 0.12, "onset_of_direct_absorption_at_10_per_μm_eV": 4.26, "direct_absorption_at_589_nm_per_μm": 0, "efficiency_of_an_ideal_solar_cell_0.5_μm_thick_by_direct_absorption_percent": 0.8}, "ground_state": {"method": "r²SCAN", "program": "dft", "energy_above_hull_meV_per_atom": 0, "magnetic_order": "antiferromagnetic"}, "notes_on_the_results": {"notes": ["Every transition is moved up by 1.58 eV, which makes the least direct gap 3.29 eV, as in HSE06. That is also its band gap, to within 0.02 eV.", "The transition across r²SCAN's least direct gap is forbidden or nearly so: its Kane energy 2|p|²/m is under 0.01 eV. The first transition at that point whose mean Kane energy is 1 eV or more lies 2.71 eV higher.", "Some polarisation reaches 1 per μm at 3.38 eV, but from 3.60 to 4.13 eV none does, and only at 4.19 eV do they all. In between, the strongest absorption falls back to 0.00 per μm, at 3.80 eV.", "Up to 10 eV, the mean ε₂, smoothed by 0.1 eV, has 6 peaks, of which the lowest in energy and the most prominent are 0.19 at 3.5 eV, 4.6 at 4.5 eV, 4.1 at 6.4 eV and 5.9 at 8.8 eV.", "The order of its spins splits polarisations that the given structure makes alike, so the spread of the onsets is unsure, and the birefringence may owe something to that order.", "A weaker band lies below the main absorption, and the onset at 1 per μm may be either's.", "The remaining notes are on the crystal's structure and ground state.", "The ground state's moments on americium are the spins alone, without the orbital moments that spin–orbit coupling brings. The real moments on americium, and their order, may be quite different, or they may vanish."]}, "run_times": {"this_property": ["HSE06 single point with band energies, 2 runs (20 atoms, 18 k-points, bands at 9 k-points, spin-polarised): 18 to 20 min each on 32 vCPUs (Intel Xeon).", "PBEsol+U single point, 2 runs (20 atoms, 12 k-points, spin-polarised): 32 to 56 s each on 4 vCPUs (Intel Xeon).", "PBEsol+U search for the lowest filling of the orbitals (20 atoms, 12 k-points, spin-polarised, light settings): 39 s on 4 vCPUs (Intel Xeon).", "r²SCAN single point with independent-particle optics, 2 runs (20 atoms, 108 k-points, spin-polarised): 71 s (1 k-point for the optics, 99 empty bands) and 52 min (139 empty bands, k·p interpolation between the k-points) on 16 vCPUs (Intel Xeon).", "Together these used 35 vCPU-hours."]}}